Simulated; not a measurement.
{"formula": "FeWO3F2", "space_group": "Cmcm", "property": "Bader charges", "method": {"name": "r²SCAN+U (U = 2.5 eV on Fe and 3 eV on W), with Bader's analysis of the density", "program": "our DFT code", "known_error": "In our tests on over 100 crystals, our DFT code's and VASP's mean charges of an element differed by 0.01 e in the median, and by about 0.3 e at most, in perchlorates, where our DFT code's match a calculation with all the electrons."}, "notes": ["Sites are numbered by element in the order of the structure's list, and are given only where an element's atoms differ by 0.05 e or more.", "A Bader charge is not an oxidation state: in a salt it's usually smaller, and in an alloy it also counts how the atoms share the space.", "Our own script averages the atoms' charges, and gives any maximum of the density on a bond between two like atoms of a non-metal or metalloid to those atoms.", "The values leave out spin–orbit coupling.", "The remaining notes are on the crystal's structure and ground state.", "In our tests on oxides, the gap in r²SCAN with a U missed measured ones by 0.5 eV on average, and was about as often too wide as too narrow.", "r²SCAN+U can choose the wrong magnetic order, or give one to a crystal that really has none."], "values": {"mean_charges_e": {"Fe": 1.6, "W": 3.25, "O": -1.09, "F": -0.78}, "charges_of_unlike_sites_e": {"O1": -1.16, "O2": -1.06}, "mean_basin_volumes_Å3": {"Fe": 10.3, "W": 8.9, "O": 15.2, "F": 13.1}}, "structure": {"cell": {"a": 3.66, "b": 10.202, "c": 9.723}, "sites": [["Fe", "4a", 0, 0, 0], ["W", "4c", 0, 0.2713, 0.25], ["O", "4c", 0, 0.8149, 0.25], ["O", "8f", 0, 0.1616, 0.111], ["F", "8f", 0, 0.431, 0.1103]], "relaxed_in": "r²SCAN+U (U = 2.5 eV on Fe and 3 eV on W)", "starting_structure": "a calculated one from the Open Quantum Materials Database"}, "ground_state": {"method": "r²SCAN+U", "program": "our DFT code", "energy_above_hull_meV_per_atom": 6, "magnetic_order": "antiferromagnetic"}, "notes_on_the_results": {"notes": ["The remaining notes are on the crystal's structure and ground state.", "The crystal's relaxation began in space group P2_1/m with 14 atoms in the primitive cell, and ended within 0.03 Å of the higher symmetry of space group Cmcm."]}, "run_times": {"this_property": ["Our DFT code, r²SCAN+U single point with Bader charges (28 atoms, 120 k-points, spin-polarised): 57 s on 16 vCPUs (AMD EPYC)."]}}